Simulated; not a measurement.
{"series": "Core levels after adsorption of the disubstituted silanes, SiH2X2, on bare NiAl(110)", "what_changes": "the group X", "about": "These values are gathered from the members' own records, and the series may have further members that aren't given here. A pair of members is compared in the methods that have both. The methods disagree on it if two put it in opposite orders, each by more than any stated margin, and it's otherwise too close to tell if one is within that margin. Signs are counted likewise. A percentage is null where the mean size is within the margin. Agreement between methods doesn't show that they're right.", "quantities": [{"quantity": "Si 2p3/2 binding energy from the Fermi level, in eV", "methods_and_checks": ["Plane-wave PAW DFT in VASP 6.6.1, as the difference of total energies with and without a core hole, corrected on a surface for the hole's periodic images. Each functional takes the same structure, which r²SCAN+rVV10 in our DFT code relaxed, mostly from a learned potential's proposal. Each element's binding energies are tied to one measured line, so the functionals' agreement on their size shows little, and it's their changes between members that test them. The runs have a frozen core, and on our test molecules r²SCAN's 2p shifts of Al, Si, P and S were on average 6 to 7% larger than all-electron PySCF's, by up to 0.6 eV, and some metals' were off by as large a share or more. A small shift whose initial- and final-state parts nearly cancel can be off by a larger one. A member with unlike atoms of an element gives the sort that its note names. Unless the quantity names an element, that atom can be of another element from one member to the next, as the one that binds comes first. Outside metals each face has its own zero, its vacuum level, so a change of binding energy between faces includes that of their potentials, and spectra wouldn't show it as it stands. Members can differ in their site and coverage, and their own records have the known errors."], "members": [{"member": "SiH2Cl2", "note": "2p3/2 of Si in SiH2Cl2, bonded to 2 H and 2 Cl, and to 2 Ni of the surface; its own record has a doubt; its sort is unchecked against measurements", "r²SCAN": 101.46, "RPBE": 101.4, "PBEsol": 101.41}, {"member": "SiH2I2", "note": "2p3/2 of Si in SiH2I2, bonded to 2 H, and to 2 Ni of the surface; its own record has a doubt; its sort is unchecked against measurements", "r²SCAN": 100.17, "RPBE": 100.19, "PBEsol": 100.23}, {"member": "SiH2(NMe2)2", "note": "2p3/2 of Si in SiH2(NMe2)2, bonded to 2 H and 2 N, and to 2 Ni of the surface; its sort is unchecked against measurements", "r²SCAN": 100.97, "RPBE": 100.96, "PBEsol": 100.94}], "agreement": {"margin": 0.1, "all methods": {"on_each_member's_sign": {"agree": 3, "disagree": 0}, "on_each_pair's_order": {"agree": 3, "disagree": 0}}, "RPBE against r²SCAN": {"on_each_member's_sign": {"agree": 3, "disagree": 0}, "on_each_pair's_order": {"agree": 3, "disagree": 0}, "mean_difference": -0.0167, "mean_absolute_difference_as_percent_of_the_mean_size": 0.0, "mean_absolute_difference_in_changes_between_members_as_percent_of_their_mean_size": 6.2}, "PBEsol against r²SCAN": {"on_each_member's_sign": {"agree": 3, "disagree": 0}, "on_each_pair's_order": {"agree": 3, "disagree": 0}, "mean_difference": -0.00667, "mean_absolute_difference_as_percent_of_the_mean_size": 0.0, "mean_absolute_difference_in_changes_between_members_as_percent_of_their_mean_size": 8.5}}}, {"quantity": "shift of the named atom's line from the free molecule's, in eV", "methods_and_checks": ["Plane-wave PAW DFT in VASP 6.6.1, as the difference of total energies with and without a core hole, corrected on a surface for the hole's periodic images. Each functional takes the same structure, which r²SCAN+rVV10 in our DFT code relaxed, mostly from a learned potential's proposal. Each element's binding energies are tied to one measured line, so the functionals' agreement on their size shows little, and it's their changes between members that test them. The runs have a frozen core, and on our test molecules r²SCAN's 2p shifts of Al, Si, P and S were on average 6 to 7% larger than all-electron PySCF's, by up to 0.6 eV, and some metals' were off by as large a share or more. A small shift whose initial- and final-state parts nearly cancel can be off by a larger one. A member with unlike atoms of an element gives the sort that its note names. Unless the quantity names an element, that atom can be of another element from one member to the next, as the one that binds comes first. Outside metals each face has its own zero, its vacuum level, so a change of binding energy between faces includes that of their potentials, and spectra wouldn't show it as it stands. Members can differ in their site and coverage, and their own records have the known errors."], "members": [{"member": "SiH2Cl2", "note": "2p3/2 of Si in SiH2Cl2, bonded to 2 H and 2 Cl, and to 2 Ni of the surface; counted from free SiH2Cl2's Si bonded to 2 H and 2 Cl; its own record has a doubt; its sort is unchecked against measurements", "r²SCAN": -2.57, "RPBE": -2.67, "PBEsol": -2.52}, {"member": "SiH2I2", "note": "2p3/2 of Si in SiH2I2, bonded to 2 H, and to 2 Ni of the surface; counted from free SiH2I2's Si bonded to 2 H and 2 I; its own record has a doubt; its sort is unchecked against measurements", "r²SCAN": -3.03, "RPBE": -3.04, "PBEsol": -2.93}, {"member": "SiH2(NMe2)2", "note": "2p3/2 of Si in SiH2(NMe2)2, bonded to 2 H and 2 N, and to 2 Ni of the surface; counted from free SiH2(NMe2)2's Si bonded to 2 H and 2 N; its sort is unchecked against measurements", "r²SCAN": -0.54, "RPBE": -0.68, "PBEsol": -0.53}], "agreement": {"margin": 0.1, "all methods": {"on_each_member's_sign": {"agree": 3, "disagree": 0}, "on_each_pair's_order": {"agree": 3, "disagree": 0}}, "RPBE against r²SCAN": {"on_each_member's_sign": {"agree": 3, "disagree": 0}, "on_each_pair's_order": {"agree": 3, "disagree": 0}, "mean_difference": -0.0833, "mean_absolute_difference_as_percent_of_the_mean_size": 4.1, "mean_absolute_difference_in_changes_between_members_as_percent_of_their_mean_size": 5.2}, "PBEsol against r²SCAN": {"on_each_member's_sign": {"agree": 3, "disagree": 0}, "on_each_pair's_order": {"agree": 3, "disagree": 0}, "mean_difference": 0.0533, "mean_absolute_difference_as_percent_of_the_mean_size": 2.6, "mean_absolute_difference_in_changes_between_members_as_percent_of_their_mean_size": 3.6}}}, {"quantity": "shift from the substrate's own line, of a surface atom that the species has changed, in eV", "methods_and_checks": ["Plane-wave PAW DFT in VASP 6.6.1, as the difference of total energies with and without a core hole, corrected on a surface for the hole's periodic images. Each functional takes the same structure, which r²SCAN+rVV10 in our DFT code relaxed, mostly from a learned potential's proposal. Each element's binding energies are tied to one measured line, so the functionals' agreement on their size shows little, and it's their changes between members that test them. The runs have a frozen core, and on our test molecules r²SCAN's 2p shifts of Al, Si, P and S were on average 6 to 7% larger than all-electron PySCF's, by up to 0.6 eV, and some metals' were off by as large a share or more. A small shift whose initial- and final-state parts nearly cancel can be off by a larger one. A member with unlike atoms of an element gives the sort that its note names. Unless the quantity names an element, that atom can be of another element from one member to the next, as the one that binds comes first. Outside metals each face has its own zero, its vacuum level, so a change of binding energy between faces includes that of their potentials, and spectra wouldn't show it as it stands. Members can differ in their site and coverage, and their own records have the known errors."], "members": [{"member": "SiH2Cl2", "note": "2p3/2 of surface Ni bonded to H, 6 Al and 4 Ni, and to Si of the species; its own record has a doubt; its sort is unchecked against measurements", "r²SCAN": 0.56, "RPBE": 0.52, "PBEsol": 0.5}, {"member": "SiH2I2", "note": "2p3/2 of surface Ni bonded to 6 Al and 4 Ni, and to Si and I of the species; its own record has a doubt; its sort is unchecked against measurements", "r²SCAN": 0.2, "RPBE": 0.17, "PBEsol": 0.17}, {"member": "SiH2(NMe2)2", "note": "2p3/2 of surface Ni bonded to H, 6 Al and 4 Ni, and to Si of the species; its sort is unchecked against measurements", "r²SCAN": 0.51, "RPBE": 0.47, "PBEsol": 0.46}], "agreement": {"margin": 0.1, "all methods": {"on_each_member's_sign": {"agree": 3, "disagree": 0}, "on_each_pair's_order": {"agree": 2, "disagree": 0, "too_close_to_tell": 1}}, "RPBE against r²SCAN": {"on_each_member's_sign": {"agree": 3, "disagree": 0}, "on_each_pair's_order": {"agree": 2, "disagree": 0, "too_close_to_tell": 1}, "mean_difference": -0.0367, "mean_absolute_difference_as_percent_of_the_mean_size": 8.7, "mean_absolute_difference_in_changes_between_members_as_percent_of_their_mean_size": 2.8}, "PBEsol against r²SCAN": {"on_each_member's_sign": {"agree": 3, "disagree": 0}, "on_each_pair's_order": {"agree": 2, "disagree": 0, "too_close_to_tell": 1}, "mean_difference": -0.0467, "mean_absolute_difference_as_percent_of_the_mean_size": 11.0, "mean_absolute_difference_in_changes_between_members_as_percent_of_their_mean_size": 8.3}}}]}